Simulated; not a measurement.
{"formula": "Ba2AgAu4Ge3", "space_group": "P-4m2", "property": "plasma frequency and Fermi velocity", "method": {"name": "r²SCAN", "program": "The DFT code and BoltzTraP2 26.3.1", "known_error": "In our tests on 28 metals, its plasma frequencies missed the measured ones by 13% in the median and were mostly too high, most of all in the magnets Fe and FeSn, at 1.7 and 2.6 times the measured."}, "notes": ["BoltzTraP2 interpolated the bands from 228 irreducible k-points. The sums over the Fermi surface are at 300 K, without spin–orbit coupling. The plasma frequency is Drude's, unscreened. All electrons are taken to have one mean free path λ, which isn't calculated. Correlations that make electrons heavier are left out."], "structure": {"cell": {"a": 4.678, "c": 10.547}, "sites": [["Ba", "2g", 0, 0.5, 0.2498], ["Ag", "1a", 0, 0, 0], ["Au", "1c", 0.5, 0.5, 0.5], ["Au", "1d", 0, 0, 0.5], ["Au", "2g", 0, 0.5, 0.8682], ["Ge", "1b", 0.5, 0.5, 0], ["Ge", "2g", 0, 0.5, 0.6224]], "relaxed_in": "r²SCAN", "starting_structure": "a calculated one from the Alexandria database"}, "values": {"plasma_frequency_eV": 4.05, "rms_fermi_velocity_1e5_m_per_s": 5.88, "resistivity_times_mean_free_path_1e-16_ohm_m2": 18.7, "lowest_plasma_frequency_eV": 3.04, "highest_plasma_frequency_eV": 4.47, "resistivity_times_mean_free_path_along_best_axis_1e-16_ohm_m2": 15.0, "resistivity_times_mean_free_path_along_worst_axis_1e-16_ohm_m2": 36.8}, "ground_state": {"method": "r²SCAN", "program": "dft", "energy_above_hull_meV_per_atom": 23, "magnetic_order": "none"}, "notes_on_the_results": {"notes": ["The plasma frequency is 4.47 eV in the ab plane and 3.04 along c, with a root mean square of 4.05. On their own k-mesh, these sums have 0.42 states per eV and atom at the Fermi level.", "The resistivity times λ is 15.0 × 10⁻¹⁶ Ω m² in the ab plane and 36.8 along c, with a harmonic mean of 18.7."]}, "run_times": {"this_property": ["r²SCAN single point with band energies (10 atoms, 196 k-points, bands at 40 k-points): 39 s on 4 vCPUs (AMD EPYC).", "r²SCAN single point with band energies, 4 runs (10 atoms, 196 k-points): from 17 s (bands at 105 k-points) to 44 s (bands at 320 k-points) on 16 vCPUs (AMD EPYC), summing to 2.1 min.", "BoltzTraP2, band interpolation and Boltzmann transport, 3 runs (10 atoms, 6 bands): from 4 s (40 irreducible k-points) to 5 s (228 irreducible k-points) on 4 vCPUs (AMD EPYC), summing to 14 s.", "Together these used 37 vCPU-minutes."]}}